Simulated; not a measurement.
{"formula": "BN", "space_group": "P6_3/mmc", "property": "Seebeck coefficient against doping and temperature", "of": {"carriers": "holes"}, "method": {"name": "Boltzmann equation at a constant relaxation time, on HSE06's bands with spin–orbit coupling, as our own script fitted them to its levels and r²SCAN's", "program": "The DFT code and BoltzTraP2 26.3.1"}, "notes": ["BoltzTraP2 interpolated the bands from 191 k-points that symmetry leaves distinct, and misses further points near the edges by about 3 meV.", "Each mass is that of one parabolic band with as many holes and the same conductivity or Seebeck coefficient.", "The values without an axis are for grains of all orientations side by side.", "While one sign of carrier conducts, the coefficient depends on how the relaxation time changes with energy, and not on its length. The second set of values has scattering in proportion to the density of states, which in doped crystals missed measurements by more, nearly always falling short, and sometimes had the wrong sign.", "Doping only moves the Fermi level in the static crystal's bands, which is crude at 10²¹ per cm³. Phonon drag and polarons are left out, and whether the crystal can be so doped or so heated isn't calculated.", "The remaining notes are on the crystal's structure and ground state.", "A crystal with this formula and space group has been made, but this one began from another, predicted structure, and needn't have the same arrangement of atoms.", "The gap in r²SCAN+rVV10 is typically 20 to 30% too narrow, by our tests."], "caution": "Some of these results are doubtful; see the notes after them.", "values": {"net_doping_per_cm3": [1e+18, 1e+19, 1e+20, 1e+21], "seebeck_coefficient_microvolt_per_K": {"300 K": [706, 507, 309, 114], "600 K": [765, 566, 368, 170], "900 K": [800, 601, 403, 205]}, "seebeck_coefficient_with_scattering_by_density_of_states_microvolt_per_K": {"300 K": [704, 506, 308, 112], "600 K": [760, 561, 363, 163], "900 K": [791, 592, 394, 195]}, "seebeck_coefficient_by_axis_microvolt_per_K": {"a": {"300 K": [705, 507, 309, 114], "600 K": [764, 566, 367, 169], "900 K": [799, 601, 402, 204]}, "c": {"300 K": [723, 525, 326, 126], "600 K": [779, 581, 382, 182], "900 K": [815, 617, 418, 219]}}, "conductivity_over_relaxation_time_1e18_per_ohm_m_s": {"300 K": [0.023, 0.23, 2.4, 25], "600 K": [0.025, 0.25, 2.5, 25], "900 K": [0.025, 0.25, 2.5, 25]}, "conductivity_over_relaxation_time_by_axis_1e18_per_ohm_m_s": {"a": {"300 K": [0.034, 0.34, 3.4, 36], "600 K": [0.035, 0.35, 3.6, 36], "900 K": [0.036, 0.36, 3.6, 37]}, "c": {"300 K": [0.0024, 0.024, 0.24, 2.8], "600 K": [0.0028, 0.028, 0.29, 3.1], "900 K": [0.0031, 0.031, 0.31, 3.3]}}, "fermi_level_below_the_valence_band_top_eV": {"300 K": [-0.15, -0.1, -0.03, 0.06], "600 K": [-0.35, -0.23, -0.11, 0.04], "900 K": [-0.56, -0.38, -0.2, 0.01]}, "conductivity_mass_in_electron_masses": {"300 K": [1.2, 1.2, 1.2, 1.1], "600 K": [1.1, 1.1, 1.1, 1.1], "900 K": [1.1, 1.1, 1.1, 1.1]}, "seebeck_mass_in_electron_masses": {"300 K": [5.2, 5.2, 5.1, 4.2], "600 K": [4.1, 4.1, 4.0, 3.7], "900 K": [3.6, 3.6, 3.5, 3.3]}, "highest_power_factor_over_relaxation_time_1e10_W_per_m_K2_s": {"300 K": 35, "600 K": 73, "900 K": 110}, "doping_at_that_power_factor_per_cm3": {"300 K": 5e+20, "600 K": 1e+21, "900 K": 1e+21}, "seebeck_coefficient_at_that_power_factor_microvolt_per_K": {"300 K": 165, "600 K": 170, "900 K": 205}, "gap_of_these_bands_eV": 4.87}, "structure": {"cell": {"a": 2.5, "c": 6.587}, "sites": [["B", "2b", 0, 0, 0.25], ["N", "2c", "1/3", "2/3", 0.25]], "relaxed_in": "r²SCAN+rVV10", "starting_structure": "a calculated one from the Alexandria database"}, "ground_state": {"method": "r²SCAN+rVV10", "program": "dft", "energy_above_hull_meV_per_atom": 0, "magnetic_order": "none"}, "notes_on_the_results": {"notes": ["The bands are r²SCAN's, corrected by a fit to HSE06's own levels at 68 k-points. Near the edges the fit misses a point that is left out of it by about 1 meV, on average.", "The bands have a gap of 4.87 eV, against a gap of 4.16 eV in r²SCAN with spin–orbit coupling.", "Within 0.3 eV of their top, the valence bands have maxima at a point near k = (0.32, 0.32, 0) (2 valleys) and at H (2 valleys, 0.02 eV lower). Here k is in the reciprocal axes of the conventional cell. Valleys with a barrier of under 15 meV between them count as one.", "The highest power factor is sought among the dopings of 10¹⁷ to 10²¹ per cm³ that give the coefficient the carriers' own sign, and leave the Fermi level within 0.5 eV of the gap. At 600 and 900 K it is still rising at one of those limits."], "on_the_method": {"known_error": "In our only tests with gaps over 1 eV in r²SCAN, on three oxides and TiCoSb, whose gaps reach 2.2 eV, it fell short of all 14 measured coefficients, typically by a third."}}, "run_times": {"this_property": ["r²SCAN single point, 2 runs (4 atoms): 3 s (324 k-points) and 4 s (1,350 k-points) on 4 vCPUs (AMD EPYC).", "r²SCAN single point with band energies, 4 runs (4 atoms, 324 k-points): from 3 s (bands at 15 k-points) to 5 s (bands at 158 k-points) on 4 vCPUs (AMD EPYC), summing to 15 s.", "r²SCAN+SOC single point with band energies, 4 runs (4 atoms, 324 k-points): from 5 s (bands at 18 k-points) to 9 s (bands at 93 k-points) on 4 vCPUs (AMD EPYC), summing to 30 s.", "Gaussian-process model of a hybrid's correction to the bands, 3 runs: 1 to 2 s each on 4 vCPUs (AMD EPYC), summing to 5 s.", "HSE06+SOC single point with band energies, 2 runs (4 atoms, 192 k-points, light settings): 14 s (bands at 28 k-points) and 14 s (bands at 20 k-points) on 16 vCPUs (AMD EPYC).", "BoltzTraP2, band interpolation and Boltzmann transport (4 atoms, 4 bands, 191 irreducible k-points): 13 s on 4 vCPUs (AMD EPYC).", "BoltzTraP2, band interpolation and search for valleys (4 atoms, 4 bands, 191 irreducible k-points): 8 s on 4 vCPUs (AMD EPYC).", "Together these used 13 vCPU-minutes."]}}